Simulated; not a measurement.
{"formula": "MnF4", "space_group": "Pnma", "property": "Bader charges", "method": {"name": "r²SCAN+U+rVV10 (U = 1.7 eV on Mn), with Bader's analysis of the density", "program": "our DFT code", "known_error": "In our tests on over 100 crystals, our DFT code's and VASP's mean charges of an element differed by 0.01 e in the median, and by about 0.3 e at most, in perchlorates, where our DFT code's match a calculation with all the electrons."}, "notes": ["Sites are numbered by element in the order of the structure's list, and are given only where an element's atoms differ by 0.05 e or more.", "A Bader charge is not an oxidation state: in a salt it's usually smaller, and in an alloy it also counts how the atoms share the space.", "Our own script averages the atoms' charges, and gives any maximum of the density on a bond between two like atoms of a non-metal or metalloid to those atoms.", "The remaining notes are on the crystal's structure and ground state.", "In our tests on five chlorides and bromides, the gap in r²SCAN with a U was up to 1.5 eV too narrow. We have tested no fluoride, whose gap may be several eV too narrow.", "r²SCAN+U+rVV10 can choose the wrong magnetic order, or give one to a crystal that really has none."], "values": {"mean_charges_e": {"Mn": 2.25, "F": -0.56}, "charges_of_unlike_sites_e": {"F1": -0.63, "F2": -0.63, "F3": -0.5, "F4": -0.62, "F5": -0.51}, "mean_basin_volumes_Å3": {"Mn": 6.4, "F": 13.8}}, "structure": {"cell": {"a": 7.089, "b": 8.039, "c": 9.079}, "sites": [["Mn", "8d", 0.14, 0.0636, 0.2503], ["F", "4c", 0.0916, 0.25, 0.1249], ["F", "4c", 0.188, 0.25, 0.3762], ["F", "8d", 0.0897, 0.5791, 0.1175], ["F", "8d", 0.11, 0.5752, 0.6868], ["F", "8d", 0.1901, 0.576, 0.3864]], "relaxed_in": "r²SCAN+U+rVV10 (U = 1.7 eV on Mn)", "starting_structure": "a guess, made by putting other elements into another crystal's structure, and relaxing or resizing it with learned potentials"}, "ground_state": {"method": "r²SCAN+U+rVV10", "program": "our DFT code", "energy_above_hull_meV_per_atom": 38, "magnetic_order": "antiferromagnetic"}, "notes_on_the_results": {"notes": ["The basins leave out 5% of the cell, where the density is under 0.001 electrons per bohr³.", "The remaining notes are on the crystal's structure and ground state.", "The crystal lies 38 meV per atom above another structure of this formula, one from the Materials Project in space group I4_1/a."]}, "run_times": {"this_property": ["Our DFT code, r²SCAN+U+rVV10 single point with Bader charges (40 atoms, 72 k-points, spin-polarised): 1.8 min on 16 vCPUs (AMD EPYC)."]}}